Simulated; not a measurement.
{"formula": "Cs4OBr2", "space_group": "I4/mmm", "property": "electric field gradients and quadrupole couplings", "method": {"name": "r²SCAN+rVV10", "program": "dft", "known_error": "In our tests on 74 crystals, 83 quadrupole couplings of various elements lay typically 10% from the measured ones, and within 25% four times in five, though small ones can be far off."}, "notes": ["The gradients are for atoms at rest. Vzz is the tensor's principal value of largest size. A coupling is the size of eQVzz/h, for the isotope's tabulated quadrupole moment Q (Stone, IAEA, INDC(NDS)-0833, 2021). A site's number counts its element's sites in the structure's order."], "caution": "The crystal's structure or ground state is in some doubt; see the notes after the results.", "values": {"sites": {"Cs1": {"Vzz_1e21_V_per_m2": -30.0, "asymmetry": 0.2, "isotope": "133Cs", "quadrupole_coupling_size_MHz": 2.49, "highest_NQR_line_MHz": 0.531}, "Cs2": {"Vzz_1e21_V_per_m2": -17.7, "asymmetry": 0.0, "isotope": "133Cs", "quadrupole_coupling_size_MHz": 1.47, "highest_NQR_line_MHz": 0.314}, "O": {"Vzz_1e21_V_per_m2": 1.09, "asymmetry": 0.0, "isotope": "17O", "quadrupole_coupling_size_MHz": 0.675, "highest_NQR_line_MHz": 0.202}, "Br": {"Vzz_1e21_V_per_m2": -2.88, "asymmetry": 0.0, "Vzz_axis": "along c (towards a neighbouring Cs)", "isotope": "79Br", "quadrupole_coupling_size_MHz": 21.5, "highest_NQR_line_MHz": 10.8}}}, "structure": {"cell": {"a": 5.692, "c": 17.939}, "sites": [["Cs", "4c", 0, 0.5, 0], ["Cs", "4e", 0, 0, 0.1545], ["O", "2a", 0, 0, 0], ["Br", "4e", 0, 0, 0.3612]], "relaxed_in": "r²SCAN+rVV10", "starting_structure": "a calculated one, made by putting other elements into a structure from the Materials Project or the Crystallography Open Database and relaxing it with the learned potential PET-OMat"}, "ground_state": {"method": "r²SCAN+rVV10", "program": "dft", "energy_above_hull_meV_per_atom": 54, "magnetic_order": "none"}, "notes_on_the_results": {"notes": ["By Löwdin's projections, Br's p orbital along the axis of Vzz holds 1.82 electrons, and the two across it 1.82 each on average. These counts move charge from anions to cations, so they compare only between sites with like neighbours, and to about 0.03 electron. In our tests an imbalance of under 0.2 electron followed the gradient poorly.", "The remaining notes are on the crystal's structure and ground state.", "At its size, the gap in r²SCAN+rVV10 is typically 20 to 40% too narrow, by our tests, and can be under half the real one."]}, "run_times": {"this_property": ["r²SCAN+rVV10 single point with electric field gradients (7 atoms, 147 k-points): 20 s on 4 vCPUs (Intel Xeon).", "r²SCAN+rVV10 single point (7 atoms, 147 k-points): 24 s on 4 vCPUs (Intel Xeon).", "Together these used 2.9 vCPU-minutes."]}}